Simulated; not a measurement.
{"formula": "CuIr2O6", "space_group": "P4_2/mnm", "property": "vacancy", "of": {"defect": "Cu vacancy", "charge": 0}, "method": {"name": "r²SCAN supercell, relaxed in a fixed cell", "program": "dft", "known_error": "In 25 pure metals the vacancy's energy was 0.3 eV from the measured one on average and up to 1.1 eV off; no alloy or metallic compound was checked, and of magnetic compounds only two oxides, whose O vacancies were 0.3 and 0.9 eV too high."}, "notes": ["It is in an antiferromagnetic supercell of 108 atoms that repeats every 10.0 Å.", "In the compound the chemical potential of Cu is at most its element's, and wherever it is lower, the vacancy costs less by as much.", "The values leave out spin–orbit coupling.", "The remaining notes are on the crystal's structure and ground state.", "Without a U, r²SCAN can turn an insulating oxide or halide with moments into a metal.", "r²SCAN can give a metal moments that are too large, or that the real one lacks, and can choose the wrong order."], "caution": "The crystal's structure or ground state is in some doubt; see the notes after the results.", "structure": {"cell": {"a": 4.479, "c": 9.284}, "sites": [["Cu", "2a", 0, 0, 0], ["Ir", "4e", 0, 0, 0.3327], ["O", "4f", 0.3095, 0.3095, 0], ["O", "8j", 0.3028, 0.3028, 0.3314]], "relaxed_in": "r²SCAN", "starting_structure": "a guess, made by putting other elements into another crystal's structure, and relaxing or resizing it with learned potentials"}, "values": {"formation_energy_with_its_atom_put_in_its_element_eV": 2.79, "the_same_with_no_atom_moved_eV": 3.39, "element_as": "fcc Cu (space group Fm-3m)", "change_of_net_moment_muB": 1.4}, "ground_state": {"method": "r²SCAN", "program": "dft", "energy_above_hull_meV_per_atom": 0, "magnetic_order": "antiferromagnetic"}, "notes_on_the_results": {"notes": ["Relaxing moves the nearest atoms: 6 O by 0.08 Å outwards on average.", "A learned potential (PET-OMat) gave DFT its first guess, and found no other low minimum by pushing the atoms around this vacancy.", "The remaining notes are on the crystal's structure and ground state.", "In its magnetic order, a distortion strains the crystal by up to 0.4% and shifts atoms by up to 0.03 Å, which is averaged out in the structure that is given."]}, "run_times": {"this_property": ["The learned potential PET-OMat, relaxations of a supercell with a vacancy (107 atoms, 1 defect position): 98 s on 16 vCPUs (AMD EPYC).", "r²SCAN relaxation in a fixed cell, 2 runs (18 k-points, spin-polarised, 5 steps): 4.7 min (107 atoms) and 4.8 min (108 atoms) on 16 vCPUs (Intel Xeon).", "r²SCAN single point, 4 runs (spin-polarised): from 32 s (36 atoms, 54 k-points) to 32 min (107 atoms, 150 k-points) on 16 vCPUs (Intel Xeon), summing to 45 min.", "Together these used 15 vCPU-hours.", "Its runs, timed or not, include those on the perfect crystal, but not any shared ones behind its element's energy."]}}